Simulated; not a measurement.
{"formula": "HfTi5Ru4", "space_group": "P4/mmm", "property": "plasma frequency and Fermi velocity", "method": {"name": "r²SCAN", "program": "The DFT code and BoltzTraP2 26.3.1", "known_error": "In our tests on 28 metals, its plasma frequencies missed the measured ones by 13% in the median and were mostly too high, most of all in the magnets Fe and FeSn, at 1.7 and 2.6 times the measured."}, "notes": ["BoltzTraP2 interpolated the bands from 891 irreducible k-points. The sums over the Fermi surface are at 300 K, without spin–orbit coupling. The plasma frequency is Drude's, unscreened. All electrons are taken to have one mean free path λ, which isn't calculated. Correlations that make electrons heavier are left out."], "structure": {"cell": {"a": 3.078, "c": 16.234}, "sites": [["Hf", "1a", 0, 0, 0], ["Ti", "1d", 0.5, 0.5, 0.5], ["Ti", "2h", 0.5, 0.5, 0.1243], ["Ti", "2h", 0.5, 0.5, 0.3114], ["Ru", "2g", 0, 0, 0.2168], ["Ru", "2g", 0, 0, 0.4058]], "relaxed_in": "r²SCAN", "starting_structure": "a calculated one from the Alexandria database"}, "values": {"plasma_frequency_eV": 3.38, "rms_fermi_velocity_1e5_m_per_s": 3.77, "resistivity_times_mean_free_path_1e-16_ohm_m2": 18.9, "lowest_plasma_frequency_eV": 2.42, "highest_plasma_frequency_eV": 3.76, "resistivity_times_mean_free_path_along_best_axis_1e-16_ohm_m2": 15.4, "resistivity_times_mean_free_path_along_worst_axis_1e-16_ohm_m2": 34.8}, "ground_state": {"method": "r²SCAN", "program": "dft", "energy_above_hull_meV_per_atom": 37, "magnetic_order": "none"}, "notes_on_the_results": {"notes": ["The plasma frequency is 3.76 eV in the ab plane and 2.42 along c, with a root mean square of 3.38. On their own k-mesh, these sums have 0.47 states per eV and atom at the Fermi level.", "The resistivity times λ is 15.4 × 10⁻¹⁶ Ω m² in the ab plane and 34.8 along c, with a harmonic mean of 18.9."]}, "run_times": {"this_property": ["r²SCAN single point with band energies (10 atoms, 324 k-points, bands at 63 k-points): 17 s on 4 vCPUs (AMD EPYC).", "r²SCAN single point with band energies, 6 runs (10 atoms, 324 k-points): from 11 s (bands at 144 k-points) to 17 s (bands at 891 k-points) on 16 vCPUs (AMD EPYC), summing to 85 s.", "BoltzTraP2, band interpolation and Boltzmann transport, 4 runs (10 atoms): from 4 s (7 bands, 330 irreducible k-points) to 8 s (8 bands, 891 irreducible k-points) on 4 vCPUs, summing to 24 s.", "Together these used 25 vCPU-minutes."]}}